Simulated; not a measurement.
{"formula": "In3AlAs4", "space_group": "P-43m", "property": "a dopant's or impurity's charge states, levels and formation energy", "of": {"defect": "interstitial Cl"}, "series": ["Guests between the atoms in In3AlAs4 (P-43m)", "Cl between the atoms in different crystals"], "results": {"r²SCAN+rVV10": {"method": {"name": "r²SCAN+rVV10 supercell at one k-point, searched from several starting structures in PBEsol, corrected for its size, and set against HSE06's band edges, with the energies of the states that are stable or nearly so from a larger supercell of 96 atoms at four k-points", "program": "VASP 6.6.1 for the supercells and the alignment of the band edges, and our DFT code for the host's permittivities, gap in HSE06 and competing phases, with our own scripts for the search, the relaxations and the size correction", "known_error": "As it's run here, against 10 measured levels of interstitials (all in Si or Ge), this method was 0.08 eV off on average, or 7% of the gap (18% at worst), where guessing mid-gap is 27% off. Any that it didn't find in the gap (2) count as at its edge. That passed our mark. The tests of the method as it's run here weren't blind: the calculation, and our rules for which values count, were refined after results on those cases had been seen, though nothing was fitted to them. Formation energies were checked only for 8 interstitial 3d metals in Si, and were 0.43 eV (16%) from measured ones on average, and mostly too low.", "formation_energies": "They are VASP's, all lowered by 0.05 eV, which is our DFT code's difference from it on single points at a charge of +1, each with its own elements. That is because VASP's PAW files here are lighter."}, "values": {"host_band_gap_in_HSE06_eV": 1.04, "stable_charges": [1, -1], "further_charges_may_be_stable": true, "transition_levels": [{"charges": "+1/-1", "above_valence_band_eV": 0.83, "below_conduction_band_eV": 0.2}], "formation_energy_with_fermi_level_at_valence_band_top_eV": {"+1": 1.96, "0": 2.89, "-1": 3.63}, "formation_energy_with_fermi_level_in_mid_gap_eV": 2.48, "growth_for_these_energies": {"favours_the_defect": "most", "chemical_potentials_from_elements_at_0_K_eV": {"Cl": -2.07}, "in_equilibrium_with": ["the phases into which the crystal would decompose, in its place", "elemental As", "solid AlAs from the Materials Project", "solid AlCl₃ from the Materials Project"]}, "capture_of_a_carrier": {"check_of_the_relaxation_energy": {"method": "r²SCAN+rVV10 in VASP, on its own structures, corrected for each cell's size", "in_the_first_supercell_at_one_k_point_eV": 0.79, "in_96_atoms_with_four_k_points_eV": 0.56, "note": "With those four the defect's level is a partly filled band, which can hide a real Jahn–Teller distortion, so that cell's value may itself be too low.", "doubt": "With the atoms held in the first supercell, that method's carrier may be mixed with its band, so that value isn't settled."}, "doubt": "In r²SCAN+rVV10 a larger supercell with four k-points makes the relaxation energy 29% lower. With those four the defect's level is a partly filled band, which can hide a real Jahn–Teller distortion, so that cell's value may itself be too low. Neither cell's value is known to be right. This capture's own is the first cell's, so it and the distance, Huang–Rhys factor, barrier and emission that go with it can't be trusted. The zero-phonon line doesn't depend on it.", "charge_before": -1, "captures": "hole", "zero_phonon_line_eV": 0.74, "relaxation_energy_eV": null, "mean_phonon_energy_meV": null, "huang_rhys_factor": null, "classical_barrier_to_nonradiative_capture_eV": null, "emission_peak_if_radiative_eV": null, "emission_width_at_300_K_eV": null}}, "bader_charges": {"method": "Bader's partition of r²SCAN+rVV10's density in our DFT code, on VASP's structures and spins, in units of e. They are usually much smaller than formal charges.", "by_the_cell's_charge": {"+1": {"guest": -0.72, "nearest_neighbours": [{"element": "Al", "count": 1, "mean_charge": 2.12, "in_the_perfect_crystal": 2.08}, {"element": "As", "count": 1, "mean_charge": -0.27, "in_the_perfect_crystal": -1.15}]}, "−1": {"guest": -0.86, "nearest_neighbours": [{"element": "In", "count": 3, "mean_charge": 0.91, "in_the_perfect_crystal": 0.84}, {"element": "Al", "count": 1, "mean_charge": 2.11, "in_the_perfect_crystal": 2.08}]}}}, "second_code": {"method": "Our DFT code repeated the stable states in r²SCAN+rVV10 as single points on VASP's structures and spins, with its own PAW files and its own energies of the elements. It then searched each for a lower electronic state, with the spin free and the atoms held. The structures, the band edges, any change in a larger supercell and any hydrogen-like estimate are taken from the first calculation, so those aren't checked.", "levels_above_valence_band": {"(+1/−1)": {"VASP_eV": 0.83, "dft_eV": 0.84, "difference_as_percent_of_the_gap": 0.7}}, "formation_energy_from_the_elements_in_mid_gap": {"VASP_eV": 0.46, "dft_eV": 0.42, "difference_as_percent": -10.2}, "search_by_charge": {"+1": "It found no state more than 0.05 eV lower.", "−1": "It found no state more than 0.05 eV lower."}}, "g0w0": {"method": "Our DFT code ran G₀W₀ from r²SCAN, without spin–orbit coupling, on the host's own cell, with a k-mesh of 3×3×3, and on the defect's closed shells, with the supercell's 48 sites and one k-point. A closed shell's quasiparticle gives the level with the atoms held, and our own code corrects that for the cell's size, taking its charge as a point. VASP's energy of the relaxation that follows is added where an electron leaves, and subtracted where one arrives. A level that takes several electrons at once is the mean of its steps. These levels weren't converged in the cell's size or checked against measurements, and a d or f level can depend strongly on the functional from which G₀W₀ starts.", "host's_gap_eV": 1.07, "levels": {"(+1/−1)": {"r²SCAN+rVV10's_level_as_percent_of_HSE06's_gap": 81, "G₀W₀'s_level_above_its_valence_band_eV": 0.89, "as_percent_of_its_gap": 83, "steps": [{"from_charge": 1, "to_charge": 0, "G₀W₀'s_level_with_the_atoms_held_eV": 1.75, "r²SCAN+rVV10's_relaxation_energy_eV": 0.72, "change_in_a_larger_supercell_eV": 0.06}, {"from_charge": -1, "to_charge": 0, "G₀W₀'s_level_with_the_atoms_held_eV": -0.07, "r²SCAN+rVV10's_relaxation_energy_eV": 0.79, "change_in_a_larger_supercell_eV": -0.04, "doubt": "With the atoms held in the first supercell, the carrier may be mixed with its band, so this relaxation energy isn't settled, and the level is less sure."}]}}}}, "HSE06": {"method": {"name": "HSE06 supercell at one k-point, with the atoms relaxed from where r²SCAN+rVV10 left them after a search in PBEsol, and corrected for its size, with r²SCAN+rVV10's changes of energy in a larger supercell of 96 atoms at four k-points", "program": "Our DFT code, after the semilocal runs in VASP 6.6.1, with our own scripts for the search, the relaxations and the size correction", "known_error": "As it's run here, against 9 measured levels of interstitials (all in Si or Ge), this method was 0.13 eV off on average, or 12% of the gap (28% at worst), where guessing mid-gap is 26% off. Any that it didn't find in the gap (2) count as at its edge. That missed our pass mark, since it lacked over a fifth of the levels. It gave no value for 1 more. The tests of the method as it's run here weren't blind: the calculation, and our rules for which values count, were refined after results on those cases had been seen, though nothing was fitted to them."}, "values": {"host_band_gap_eV": 1.04, "stable_charges": [1, -1], "transition_levels": [{"charges": "+1/-1", "above_valence_band_eV": 0.9, "below_conduction_band_eV": 0.13}]}, "second_code": {"method": "For a random sample, VASP repeated this study in HSE06 with its own PAW files, from the same structures of r²SCAN's, which it relaxed. It shares the host's gap, the step from the supercell's k-point to the valence-band top, the permittivity and r²SCAN's changes in a larger supercell. It tried only the spins that r²SCAN had, and made no search for a lower state.", "levels_above_valence_band": {"(+1/−1)": {"dft_eV": 0.9, "VASP_eV": 0.92, "difference_as_percent_of_the_gap": 1.2}}, "formation_energy_from_the_elements_in_mid_gap": {"dft_eV": 0.76, "VASP_eV": 0.77, "difference_as_percent": 1.6}}}, "DD-RSH-CAM": {"method": {"name": "DD-RSH-CAM supercell at one k-point, with the atoms relaxed from where r²SCAN+rVV10 left them after a search in PBEsol, and corrected for its size, with r²SCAN+rVV10's changes of energy in a larger supercell of 96 atoms at four k-points", "program": "Our DFT code, after the semilocal runs in VASP 6.6.1, with our own scripts for the search, the relaxations and the size correction", "known_error": "As it's run here, against 9 measured levels of interstitials (all in Si or Ge), this method was 0.23 eV off on average, or 20% of the gap (54% at worst), and mostly too high, where guessing mid-gap is 26% off. Any that it didn't find in the gap (2) count as at its edge. That missed our pass mark, since it lacked over a fifth of the levels. It gave no value for 1 more. The tests of the method as it's run here weren't blind: the calculation, and our rules for which values count, were refined after results on those cases had been seen, though nothing was fitted to them."}, "values": {"host_band_gap_eV": 1.15, "stable_charges": [1, -1], "transition_levels": [{"charges": "+1/-1", "above_valence_band_eV": 0.9, "below_conduction_band_eV": 0.25}]}, "second_code": {"method": "For a random sample, VASP repeated this study in DD-RSH-CAM with its own PAW files, from the same structures of r²SCAN's, which it relaxed. It shares the host's gap, the step from the supercell's k-point to the valence-band top, the permittivity and r²SCAN's changes in a larger supercell. It tried only the spins that r²SCAN had, and made no search for a lower state.", "levels_above_valence_band": {"(+1/−1)": {"dft_eV": 0.9, "VASP_eV": 0.92, "difference_as_percent_of_the_gap": 1.4}}}}}, "agreement": "The functionals r²SCAN+rVV10, HSE06 and DD-RSH-CAM agree that this defect can turn positive (a donor level) or negative (an acceptor level), and that it is stable at a charge of +1 and −1. A level counts here however deep it is, and needn't dope the crystal. Further charges may be stable in r²SCAN+rVV10. The one level that can be compared is (+1/−1): r²SCAN+rVV10, HSE06 and DD-RSH-CAM put it 80%, 87% and 78% of the way up their gaps, and differ by 9% of the gap. These results aren't independent: the hybrids start from r²SCAN+rVV10's structures and spins, or from each other's, and try no other charge, and r²SCAN+rVV10 takes HSE06's band edges.", "formation_energy_from_the_elements_in_mid_gap": {"about": "The guest comes from its element at 0 K, and any atom that it replaces returns to its own, so no compound limits their chemical potentials. The Fermi level is in the middle of HSE06's gap, and each method has its own lowest charge there. The elements have r²SCAN's structures and magnetic orders in each method, but for weak moments and moves worth under 0.05 eV, and any change that r²SCAN found in a larger supercell is added in each. Unless it's noted otherwise, the r²SCAN and rev-vdW-DF2 values are VASP's, shifted by our DFT code's difference from it on single points in r²SCAN. The HSE06 value comes from the same code and supercells as its levels, with no dispersion forces. The rev-vdW-DF2 value comes from single points in VASP on r²SCAN's structures and spins, at each charge within 0.5 eV of the lowest in r²SCAN. HSE06's and rev-vdW-DF2's formation energies haven't been checked against measurements.", "r²SCAN+rVV10": {"program": "VASP, shifted towards our DFT code", "charge": 1, "energy_eV": 0.42}, "HSE06": {"program": "our DFT code", "charge": 1, "energy_eV": 0.76, "by_charge_with_fermi_level_at_valence_band_top_eV": {"+1": 0.24, "−1": 2.05}}, "rev-vdW-DF2": {"program": "VASP, shifted towards our DFT code", "charge": 1, "energy_eV": 0.43}, "agreement": {"on_the_sign": "they agree", "spread_eV": 0.34, "spread_as_percent_of_the_mean_size": 63}}, "explaining_quantities": {"about": "These are for the first supercell, and the charges that came out stable, except those whose energy is only an estimate. Each functional relaxes from the last one's structure, and stops once it's predicted to gain under 8 meV more (16 in r²SCAN, after its first step), so distances may be a few hundredths of an Å off its own minimum, or still the last one's. One k-point can split bonds that should be equal, by as much as 6% for a soft centre in a narrow gap, and so a splitting of that size doesn't show a real distortion. A guest's move off its site may be false too. Orbitals are Kohn–Sham ones at the supercell's one k-point, which misses the band edges, and count from that functional's own valence-band top with no correction for the cell's charge, so they aren't transition levels. The nearest atoms needn't all be bonded.", "host_band_edges_on_r²SCAN+rVV10's_structure_with_the_mean_potentials_aligned": {"r²SCAN+rVV10": {"valence_band_top_eV": 0.0, "conduction_band_bottom_eV": 0.74}, "HSE06": {"valence_band_top_eV": -0.17, "conduction_band_bottom_eV": 0.87}}, "host_static_permittivity_in_r²SCAN_principal_values": [13.6, 13.6, 13.6], "r²SCAN+rVV10": {"moments_and_shares": "within VASP's atomic spheres", "by_charge": {"+1": {"nearest_atoms_Å": {"Al": [2.25], "As": [2.31, 2.99], "In": [3.25]}, "largest_move_of_a_host_atom_Å": 1.08, "the_cell's_moment_μB": 0, "highest_filled_orbital": {"eV": -0.53, "percent_on_the_guest": 1}, "lowest_empty_orbital": {"eV": 1.44, "percent_on_the_guest": 20}}, "-1": {"nearest_atoms_Å": {"Al": [2.31], "In": [2.7, 2.7, 2.71]}, "largest_move_of_a_host_atom_Å": 0.19, "the_cell's_moment_μB": 0, "highest_filled_orbital": {"eV": -0.23, "percent_on_the_guest": 15}, "lowest_empty_orbital": {"eV": 2.1, "percent_on_the_guest": 0}}}}, "HSE06": {"moments_and_shares": "Hirshfeld's and Voronoi's, in our DFT code", "by_charge": {"+1": {"nearest_atoms_Å": {"Al": [2.25], "As": [2.29, 3.0], "In": [3.25]}, "largest_move_of_a_host_atom_Å": 1.07, "the_cell's_moment_μB": 0, "highest_filled_orbital": {"eV": -0.58, "percent_on_the_guest": 1}, "lowest_empty_orbital": {"eV": 1.92, "percent_on_the_guest": 12}}, "-1": {"no_atom_moved_in_this_functional": true, "nearest_atoms_Å": {"Al": [2.31], "In": [2.7, 2.7, 2.71]}, "largest_move_of_a_host_atom_Å": 0.19, "the_cell's_moment_μB": 0, "highest_filled_orbital": {"eV": -0.28, "percent_on_the_guest": 9}, "lowest_empty_orbital": {"eV": 2.46, "percent_on_the_guest": 1}}}}, "DD-RSH-CAM": {"moments_and_shares": "Hirshfeld's and Voronoi's, in our DFT code", "by_charge": {"+1": {"nearest_atoms_Å": {"Al": [2.25], "As": [2.29, 2.99], "In": [3.25]}, "largest_move_of_a_host_atom_Å": 1.07, "the_cell's_moment_μB": 0, "highest_filled_orbital": {"eV": -0.57, "percent_on_the_guest": 1}, "lowest_empty_orbital": {"eV": 1.96, "percent_on_the_guest": 12}}, "-1": {"no_atom_moved_in_this_functional": true, "nearest_atoms_Å": {"Al": [2.31], "In": [2.7, 2.7, 2.71]}, "largest_move_of_a_host_atom_Å": 0.19, "the_cell's_moment_μB": 0, "highest_filled_orbital": {"eV": -0.28, "percent_on_the_guest": 9}, "lowest_empty_orbital": {"eV": 2.49, "percent_on_the_guest": 1}}}}}, "structure": {"host": {"relaxed_in": "r²SCAN+rVV10", "relaxed_by": "our DFT code", "cell": {"a": 5.973}, "sites": [["In", "3c", 0, 0.5, 0.5], ["Al", "1a", 0, 0, 0], ["As", "4e", 0.2392, 0.2392, 0.2392]], "starting_structure": "an ordered model of a disordered alloy, made by putting other elements into a structure from the Materials Project or the Crystallography Open Database and relaxing it with the learned potential PET-OMat"}, "defect_in_r²SCAN+rVV10": {"supercell_vectors_Å": [[-5.973, -5.973, 5.973], [-5.973, 5.973, 5.973], [-5.973, 0.0, -11.945]], "the_16_nearest_atoms_from_the_guest_by_charge_Å": {"+1": [["Al", -0.81, -1.92, -0.87], ["As", 1.64, 0.43, 1.58], ["As", -2.07, -0.22, -2.15], ["In", -0.42, 1.66, 2.77], ["In", 2.83, 1.63, -0.51], ["As", -1.82, 2.94, 0.95], ["As", 1.03, 2.93, -1.9], ["In", -3.39, 1.37, -0.51], ["In", -0.43, 1.36, -3.46], ["As", -1.92, -3.1, 0.94], ["As", 1.01, -3.08, -1.98], ["In", 2.65, -1.76, 2.59], ["As", -1.86, -0.15, 3.97], ["Al", -0.42, 4.38, -0.5], ["As", 4.09, -0.17, -1.91], ["In", -3.46, -1.6, 2.45]], "-1": [["Al", 1.34, -1.34, -1.33], ["In", 1.52, 1.58, 1.58], ["In", -1.58, 1.57, -1.52], ["In", -1.59, -1.53, 1.58], ["As", -0.02, 0.01, -3.04], ["As", 3.05, 0.01, 0.03], ["As", -0.01, -3.05, 0.01], ["As", 0.01, -0.01, 3.17], ["As", 0.0, 3.18, 0.0], ["As", -3.18, -0.01, -0.02], ["As", 2.81, -2.81, -2.81], ["In", 1.45, 1.56, -4.49], ["In", 4.5, 1.56, -1.44], ["In", 1.47, -4.5, 1.55], ["In", -1.55, -1.47, -4.5], ["Al", 1.43, -1.42, 4.56]]}}}, "notes": {"on all the methods": ["Charges from +1 to −1 were calculated, in a supercell of 48 atoms whose images lie 10.3 Å apart. There, at one mean-value k-point, away from Γ, VASP relaxed 60 defect structures with PBEsol, and then, with r²SCAN+rVV10, the best at each charge that the defect held. A relaxation stops, often at its first step in the second functional, once it is predicted to gain under 4 meV more in the first or 8 meV in the second (16 after its first step), and that gain is counted. One that runs out of steps may have up to 50 meV left. The size correction (after Kumagai and Oba) uses a static permittivity of 13.6. Of the structures in PBEsol, 36 began from random places, at charges of +1, 0 and −1. Where PBEsol left other forms near the best there, the lowest few were relaxed in r²SCAN+rVV10 too. Last, six in PBEsol began from the best structure of a nearby charge. That stage found no clearly lower state that is counted. Since the first supercell's size can decide between close structures, one more of them, at a charge of 0, was relaxed in r²SCAN+rVV10 in a larger one too. No clearly lower state came of that.", "Only its likeliest places and some random ones were calculated, so a lower one may have been missed.", "A guest that takes a host atom's site, and leaves that atom between the others, can count as this defect too, but the search often misses such forms. The values aren't compared with those of the two as separate defects, which may cost less.", "Only the nearest neighbours are listed, so longer bonds may be left out.", "Every value leaves out spin–orbit coupling, which in r²SCAN+rVV10 narrows the host's gap by 0.10 eV (14%).", "The host was relaxed with its symmetry kept. On a coarser k-mesh that both codes took, VASP's gap with the supercell's PAW files differs from our DFT code's in HSE06 by −0.013 eV (−1.3%), and in DD-RSH-CAM by −0.074 eV (−6.4%). The conduction-band bottom is set by our DFT code's gap, so depths below it from VASP's cells would change by as much against VASP's own.", "DD-RSH-CAM's share of exact exchange comes from the electronic permittivity in r²SCAN, and wasn't made self-consistent. Fitted to the screening in the random-phase approximation on r²SCAN's bands, its inverse range is 1.17 Å⁻¹.", "The search can still miss a lower structure. In 91 settled defects of a random sample, twelve further random starting structures at each charge that they held lowered the least energy at some Fermi level by over 0.1 eV in 11, in r²SCAN's first supercell. The median of those falls was 0.4 eV (17% of the gap), and the largest 1.9 eV. Counting unstable charges too, 27 of 424 states fell by over 0.1 eV. This record's values include no such further random structures.", "To scale any error here, 0.1 eV is 9.6% of this crystal's gap in HSE06. The tests and other runs of ours that the methods' notes cite mostly used earlier builds of the programs."], "on r²SCAN+rVV10": ["Aligned by the mean electrostatic potential, HSE06's valence-band top lies 0.17 eV below r²SCAN+rVV10's, and its conduction-band bottom 0.13 eV above r²SCAN+rVV10's, whose gap is 0.74 eV with the supercell's settings. Unless it is said below, a deep level stays put while those edges move, so its depth changes by that edge's shift.", "With r²SCAN+rVV10, VASP also relaxed the states that are stable or nearly so in a larger supercell, of 96 atoms whose images lie 14.6 Å apart, and corrected them likewise. That changed their energies by −0.03 eV at +1, +0.03 eV at 0 and −0.01 eV at −1. In that cell they and the perfect crystal were last relaxed with four k-points in place of one, which by itself changed their energies by up to 0.14 eV. The results include those changes, while the structures and the relaxation that follows a capture are the first cell's. Any other charge takes the change of the nearest one that was repeated. Counting from the valence-band top, the first cell alone gave (+1/−1) at 0.82 eV.", "The level (+1/−1) takes more than one electron at once, but there the charge 0 lies 0.09 eV higher, so near that a negative U isn't shown.", "At a charge of −1, it has 1 Al at 2.31 Å and 3 In at 2.70 Å. At a charge of +1, it has 1 Al at 2.25 Å and 1 As at 2.31 Å, and one As atom has moved 1.1 Å away from it.", "These energies put the crystal 8 meV per atom above its competing phases of other formulas, which is within the functional's error, so it is taken as level with them, which narrows the chemical potentials' range or fixes them. From its element at 0 K, whatever else that would form, it costs 2.07 eV less.", "At a charge of −1 the defect can capture a hole from the valence-band top, which frees 0.74 eV. The atoms then rearrange, by 19.8 amu^½ Å in mass-weighted distance. An atom moves by 1.5 Å or more, even to the nearest copy of the final structure. Any error in HSE06's gap passes into these energies. This capture is at the level (0/−1), 0.74 eV above the valence-band top and 0.29 eV below the conduction-band bottom. That isn't among the levels above, since the state at a charge of 0 misses being stable by 0.09 eV where it comes nearest. In that state, with one unpaired electron and 55% of the atoms' spin on one As, it has 1 Al at 2.16 Å, and one As atom has moved 1.6 Å away from it. With the atoms held, the captured hole's level lies near its band as the supercell's own run has that, which needn't be at the edge from which these energies count. So it may be mixed with that band's states, which would weaken the forces, and the relaxation energy, the phonons' energy, the Huang–Rhys factor, the barrier and any emission aren't settled. One pair of parabolas doesn't describe so long a move, so the phonons' energy, the Huang–Rhys factor and the barrier can't be trusted. In our tests of an earlier version of this method in GaN, emission peaks were 0.15 to 0.9 eV too low, or 4 to 26% of its gap. In r²SCAN+rVV10 a larger supercell with four k-points makes the relaxation energy 29% lower. With those four the defect's level is a partly filled band, which can hide a real Jahn–Teller distortion, so that cell's value may itself be too low. Neither cell's value is known to be right. This capture's own is the first cell's, so it and the distance, Huang–Rhys factor, barrier and emission that go with it can't be trusted. The zero-phonon line doesn't depend on it.", "Cl₂ is taken as no richer than at 1000 K and 1 bar, and all else is at 0 K.", "The chemical potentials rest on energies at 0 K in r²SCAN+rVV10, by our DFT code, of the elements, the host and any competing phases, each relaxed within its symmetry and searched for lower magnetic states in small cells. Those phases were picked from lists of known and predicted crystals by earlier calculations and learned potentials' estimates, so one may have been missed. Unmeasured cells that seem to be only the host with a little of the guest weren't counted."], "on HSE06": ["Our DFT code then relaxed the perfect cell and three of the defect's structures in HSE06, on the same lattice but without dispersion forces. The perfect cell's atoms hardly moved. The valence-band top and the gap of 1.04 eV are HSE06's by our DFT code for the crystal's own cell, whose atoms were relaxed likewise, but on a k-mesh and with its symmetry kept. That hardly changed the gap.", "At each structure's end our DFT code searched for a lower electronic state, with the net spin free. The atoms were held in that search, so it can miss a state that is lower only once they have moved. For the states that count it found none more than 0.03 eV lower.", "With r²SCAN+rVV10, VASP also relaxed the states that are stable or nearly so in a larger supercell, of 96 atoms whose images lie 14.6 Å apart, and corrected them likewise. That changed their energies by −0.03 eV at +1, +0.03 eV at 0 and −0.01 eV at −1. In that cell they and the perfect crystal were last relaxed with four k-points in place of one, which by itself changed their energies by up to 0.14 eV. HSE06 wasn't run in that cell, and its energies at those charges are given the same changes. Any other charge takes the change of the nearest one that was repeated.", "As the Fermi level rises through the gap, the defect's charge goes from +1 to −1. (+1/−1) lies 0.90 eV above the valence-band top and 0.13 eV below the conduction-band bottom. It takes more than one electron at once (negative U), and there the charge 0 lies 0.11 eV higher.", "Counting from the valence-band top, the study from r²SCAN+rVV10's energies, in the same gap, has (+1/−1) at 0.84 eV.", "At a charge of −1, it has 1 Al at 2.31 Å and 3 In at 2.70 Å. At a charge of +1, it has 1 Al at 2.25 Å and 1 As at 2.29 Å, and one As atom has moved 1.1 Å away from it.", "The defect's own relaxation in HSE06 gained 0.01 eV at +1, 0.01 eV at 0 and 0.00 eV at −1.", "The following capture's numbers are only for information, and aren't settled, since one of its two states isn't counted as stable. At a charge of −1 the defect can capture a hole from the valence-band top, which frees 0.79 eV. The atoms then rearrange, by 19.6 amu^½ Å in mass-weighted distance, and give 0.95 eV to phonons, which is more than that, so it gives off no light. An atom moves by 1.5 Å or more, even to the nearest copy of the final structure. Any error in HSE06's gap passes into these energies. So this capture's relaxation probably includes a step from one well to another, which one pair of parabolas doesn't describe, and no phonon energy, Huang–Rhys factor, barrier or width is given. This capture is at the level (0/−1), 0.79 eV above the valence-band top and 0.25 eV below the conduction-band bottom. That isn't among the levels above, since the state at a charge of 0 misses being stable by 0.11 eV where it comes nearest. In that state, with one unpaired electron and 52% of the atoms' spin on one As, it has 1 Al at 2.15 Å, and one As atom has moved 1.6 Å away from it."], "on DD-RSH-CAM": ["Our DFT code then relaxed the perfect cell and three of the defect's structures in DD-RSH-CAM, on the same lattice but without dispersion forces. The perfect cell's atoms hardly moved. The valence-band top and the gap of 1.15 eV are DD-RSH-CAM's by our DFT code for the crystal's own cell, whose atoms were relaxed likewise, but on a k-mesh and with its symmetry kept. That hardly changed the gap. DD-RSH-CAM's share of exact exchange falls from 100% at short range to 9% at long range, which is the inverse of the crystal's electronic permittivity, and is half way between at 0.4 Å.", "At each structure's end our DFT code searched for a lower electronic state, with the net spin free. The atoms were held in that search, so it can miss a state that is lower only once they have moved. For the states that count it found none more than 0.03 eV lower.", "With r²SCAN+rVV10, VASP also relaxed the states that are stable or nearly so in a larger supercell, of 96 atoms whose images lie 14.6 Å apart, and corrected them likewise. That changed their energies by −0.03 eV at +1, +0.03 eV at 0 and −0.01 eV at −1. In that cell they and the perfect crystal were last relaxed with four k-points in place of one, which by itself changed their energies by up to 0.14 eV. DD-RSH-CAM wasn't run in that cell, and its energies at those charges are given the same changes. Any other charge takes the change of the nearest one that was repeated.", "As the Fermi level rises through the gap, the defect's charge goes from +1 to −1. (+1/−1) lies 0.90 eV above the valence-band top and 0.25 eV below the conduction-band bottom. It takes more than one electron at once (negative U), and there the charge 0 lies 0.13 eV higher.", "Counting from the valence-band top, the study from r²SCAN+rVV10's energies, in HSE06's gap of 1.0 eV, has (+1/−1) at 0.84 eV. That puts (+1/−1) 0.20 eV below HSE06's conduction-band bottom.", "At a charge of −1, it has 1 Al at 2.31 Å and 3 In at 2.70 Å. At a charge of +1, it has 1 Al at 2.25 Å and 1 As at 2.29 Å, and one As atom has moved 1.1 Å away from it.", "The defect's own relaxation in DD-RSH-CAM gained 0.01 eV at +1, 0.01 eV at 0 and 0.00 eV at −1.", "The following capture's numbers are only for information, and aren't settled, since one of its two states isn't counted as stable. At a charge of −1 the defect can capture a hole from the valence-band top, which frees 0.78 eV. The atoms then rearrange, by 19.7 amu^½ Å in mass-weighted distance, and give 0.88 eV to phonons, which is more than that, so it gives off no light. An atom moves by 1.5 Å or more, even to the nearest copy of the final structure. Any error in DD-RSH-CAM's gap passes into these energies. So this capture's relaxation probably includes a step from one well to another, which one pair of parabolas doesn't describe, and no phonon energy, Huang–Rhys factor, barrier or width is given. This capture is at the level (0/−1), 0.78 eV above the valence-band top and 0.38 eV below the conduction-band bottom. That isn't among the levels above, since the state at a charge of 0 misses being stable by 0.13 eV where it comes nearest. In that state, with one unpaired electron and 52% of the atoms' spin on one As, it has 1 Al at 2.15 Å, and one As atom has moved 1.6 Å away from it."]}, "run_times": ["HSE06 single point, with a search for lower states, in our DFT code, 2 runs (48 to 49 atoms): 263 to 444 s each on 8 vCPUs (AMD EPYC).", "HSE06 relaxation, with a search for lower states, in our DFT code, 5 runs (48 to 49 atoms): 142 to 685 s each on 8 vCPUs (AMD EPYC, Intel Xeon).", "HSE06 band edges of the host in our DFT code, 2 runs (8 atoms): 15 to 27 s each on 16 vCPUs (Intel Xeon).", "HSE06 relaxation of the host's own cell in our DFT code (8 atoms): 22 s on 8 vCPUs (Intel Xeon).", "DD-RSH-CAM single point, with a search for lower states, in our DFT code, 2 runs (48 to 49 atoms): 393 to 1,067 s each on 8 vCPUs (Intel Xeon).", "DD-RSH-CAM relaxation, with a search for lower states, in our DFT code, 5 runs (48 to 49 atoms): 282 to 861 s each on 8 vCPUs (AMD EPYC, Intel Xeon).", "DD-RSH-CAM band edges of the host in our DFT code, 2 runs (8 atoms): 15 to 18 s each on 16 vCPUs (AMD EPYC).", "DD-RSH-CAM relaxation of the host's own cell in our DFT code (8 atoms): 57 s on 8 vCPUs (Intel Xeon).", "HSE06 single point of a reference in our DFT code (2 atoms): 5 s on 8 vCPUs (AMD EPYC).", "r²SCAN+rVV10 single point, with a search for lower states, in our DFT code, 3 runs (48 to 49 atoms): 31 to 80 s each on 8 vCPUs (AMD EPYC, Intel Xeon).", "r²SCAN+rVV10 single point of a reference in our DFT code (2 atoms): 3 s on 8 vCPUs (AMD EPYC).", "G₀W₀ of the host in our DFT code (8 atoms): 101 s on 16 vCPUs (Intel Xeon).", "G₀W₀ of a doped supercell in our DFT code, 2 runs (49 atoms): 341 to 438 s each on 16 vCPUs (Intel Xeon)."]}